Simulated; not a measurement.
{"formula": "K2AgIn3Se6", "space_group": "C2/c", "property": "the gap and the moments in a hybrid functional", "method": {"name": "a hybrid functional, starting from the crystal as relaxed in r²SCAN+rVV10", "program": "dft", "settings": {"hybrid": "r2SCAN0"}, "run_in": "r²SCAN0", "as_run": ["The DFT code calculated the crystal as relaxed in r²SCAN+rVV10, with no atom moved, in r²SCAN0, which has 25% exact exchange at every range, with the rest of exchange and correlation from r²SCAN."], "in_general": "Bands and any moments are made self-consistent in the hybrid from the ground state's magnetic order, with atoms held and without spin–orbit coupling. The less a crystal screens, the more exact exchange it needs. In our tests against 125 nonmagnetic solids' measured gaps, HSE06 was mostly nearer where PBE0 gave under 5 eV, which averaged 0.5 too wide. PBE0 was nearer above. Beyond 6.5 eV both fell short. The DFT code gives the levels and the moments, and our own scripts find the band edges among them."}, "notes": ["The DFT code calculated the crystal as relaxed in r²SCAN+rVV10, with no atom moved, in r²SCAN0, which has 25% exact exchange at every range, with the rest of exchange and correlation from r²SCAN."], "structure": {"cell": {"a": 11.674, "b": 11.668, "c": 21.268, "beta": 98.1}, "sites": [["K", "8f", 0.07, 0.1775, 0.0837], ["K", "8f", 0.1545, 0.4504, 0.4163], ["Ag", "4e", 0, 0.0628, 0.25], ["Ag", "4e", 0, 0.5667, 0.25], ["In", "8f", 0.0355, 0.1845, 0.8901], ["In", "8f", 0.2132, 0.4364, 0.6107], ["In", "8f", 0.247, 0.186, 0.75], ["Se", "8f", 0.046, 0.3345, 0.5375], ["Se", "8f", 0.0995, 0.4258, 0.1743], ["Se", "8f", 0.118, 0.0531, 0.6736], ["Se", "8f", 0.1396, 0.2018, 0.3262], ["Se", "8f", 0.1565, 0.0363, 0.9628], ["Se", "8f", 0.1563, 0.317, 0.8267]], "relaxed_in": "r²SCAN+rVV10", "starting_structure": "a calculated one from the Materials Project"}, "values": {"band_gap_by_r²SCAN0_in_eV": 3.03}, "notes_on_the_results": {"notes": ["Band gap (r²SCAN0): 3.03 eV, direct, at Γ. r²SCAN+rVV10's own gap is 1.58 eV, and direct."]}, "run_times": {"this_calculation": ["r²SCAN0 single point (48 atoms, 4 k-points): 43 s on 32 vCPUs (AMD EPYC)."]}}